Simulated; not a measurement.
{"formula": "PbAuAsO4", "space_group": "P2/c", "property": "Mössbauer parameters", "of": {"nucleus": "197Au"}, "method": {"name": "r²SCAN", "program": "dft", "known_error": "Those of linear gold(I) were 11 to 38% too small, and those of square-planar gold(III) up to 1.9 mm/s off, most of all where the measured one is near zero."}, "notes": ["Spin–orbit coupling is left out, which can move the gradients at and beside Pb and Au. In our tests it moved some heavy elements' by next to nothing, and Bi's in Bi₂Se₃ by over half.", "Where the asymmetry is near 1, the signs and Vzz's axis say little.", "The remaining notes are on the crystal's structure and ground state.", "In our tests on compounds of Rh, Ir, Pd, Pt or Au with oxygen or a halogen, the gap in r²SCAN was typically 30 to 50% narrower than HSE06's, which may itself be too wide.", "With spin–orbit coupling a gap in r²SCAN is usually too narrow, so it needn't be nearer the real one than the gap without."], "structure": {"cell": {"a": 4.846, "b": 8.538, "c": 5.862, "beta": 96.03}, "sites": [["Pb", "2e", 0, 0.162, 0.25], ["Au", "2b", 0.5, 0.5, 0], ["As", "2f", 0.5, 0.8374, 0.25], ["O", "4g", 0.2454, 0.0531, 0.612], ["O", "4g", 0.3664, 0.275, 0.9533]], "relaxed_in": "r²SCAN", "starting_structure": "a calculated one from the Open Quantum Materials Database"}, "values": {"sites": {"Au": {"isomer_shift_mm_per_s": null, "quadrupole_splitting_mm_per_s": -3.54, "Vzz_1e21_V_per_m2": -29.4, "asymmetry": 0.93, "Vzz_axis": "towards a neighbouring O"}}}, "ground_state": {"method": "r²SCAN", "program": "dft", "energy_above_hull_meV_per_atom": 15, "magnetic_order": "none"}, "notes_on_the_results": {"notes": ["The parameters are for atoms at rest. Velocities are for the γ ray of 77.3 keV. The splitting has the sign of eQVzz, for the ground level's tabulated quadrupole moment Q of +547 mb (Stone, IAEA, INDC(NDS)-0833, 2021).", "At Au the isomer shift comes out as +0.47 mm/s.", "By Löwdin's projections in the DFT code, Au's d orbitals hold 9.57 electrons, and dxy + dx²−y² − (dxz + dyz)/2 − dz² is +0.37, with z along the axis of Vzz. These counts move charge from anions to cations, so they compare only between sites with like neighbours, and to about 0.03 electron. A positive imbalance makes Vzz more positive, but uneven p orbitals, which aren't counted, often outweigh it.", "The isomer shift is against a source in Pt, from the density at the nucleus by a straight line that is fitted to the measured shifts of 12 sites. It misses those by nearly a fifth of their range, so the shift isn't given as a value."]}, "run_times": {"this_property": ["r²SCAN single point with electric field gradients (14 atoms, 168 k-points): 19 s on 4 vCPUs (Intel Xeon).", "r²SCAN single point (14 atoms, 168 k-points): 51 s on 4 vCPUs (Intel Xeon).", "Together these used 4.7 vCPU-minutes."]}}